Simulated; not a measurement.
{"formula": "TlV2Cl6", "space_group": "C2/m", "property": "magnetic ground state among collinear orders", "method": {"name": "r²SCAN+U+rVV10 (U = 1 eV on V)", "program": "dft", "known_error": "On oxides and halides with a U in our tests, it told rightly whether a magnet has a net moment or is an antiferromagnet in 158 of 184, missed measured ordered moments by 0.3 μB on average, and gave an order to 10 of 11 that really have none. Its competing phases and elements may have used any of our builds. Put on one zero, their energies agreed within 0.13 meV per atom in nine of ten, but about one magnetic run in fifty ended in another state."}, "notes": ["The moments are spins alone, and a site's is that within a sphere whose radius is about 0.4 of its atom's shortest bond.", "The values with spin–orbit coupling rest on a further run, with no atom moved and the spins started along c. All the others leave it out.", "The polarisation is averaged over about 0.1 eV.", "With a U, an order of the d orbitals can distort a crystal far more than it really does."], "caution": "Some of these results are doubtful; see the notes after them.", "structure": {"cell": {"a": 6.335, "b": 10.958, "c": 6.906, "beta": 90.67}, "sites": [["Tl", "2a", 0, 0, 0], ["V", "4h", 0, 0.3329, 0.5], ["Cl", "4i", 0.3771, 0, 0.2961], ["Cl", "8j", 0.1862, 0.1847, 0.6997]], "relaxed_in": "r²SCAN+U+rVV10 (U = 1 eV on V)", "starting_structure": "a calculated one from the Alexandria database"}, "values": {"magnetic_order": "ferromagnetic", "kind_of_order_is_decided_in_this_method": false, "net_moment_μB_per_formula_unit": 5.0, "magnetisation_T": 0.24, "site_moments_μB": {"V": 2.16}, "spin_polarisation_at_fermi_level_percent": 100, "whole_band_gap_of_the_insulating_spin_eV": 4.18, "with_spin_orbit": {"sizes_of_spin_moments_μB": {"V": 2.16}, "net_spin_moment_μB_per_formula_unit": 5.0}, "without_it_on_the_same_k_points": {"sizes_of_spin_moments_μB": {"V": 2.16}, "net_spin_moment_μB_per_formula_unit": 5.0}, "list_of_orders": [{"order": "parallel spins", "energy_meV_per_magnetic_atom": 0}, {"order": "spins opposed in none of the V–V pairs at 3.66 Å, all at 6.91 Å and none at 7.30 Å", "energy_meV_per_magnetic_atom": 1.2}, {"order": "spins opposed in 1/3 of the V–V pairs at 3.66 Å, all at 6.91 Å and none at 7.30 Å", "energy_meV_per_magnetic_atom": 12.7}, {"order": "spins opposed in 1/3 of the V–V pairs at 3.66 Å, all at 6.91 Å and all at 7.30 Å", "energy_meV_per_magnetic_atom": 13.5}, {"order": "spins opposed in all of the V–V pairs at 3.66 Å, all at 6.91 Å and all at 7.30 Å", "energy_meV_per_magnetic_atom": 62}]}, "ground_state": {"method": "r²SCAN+U+rVV10", "program": "dft", "energy_above_hull_meV_per_atom": 28}, "notes_on_the_results": {"notes": ["By their coarse meshes of k-points, the list's energies can be several meV off.", "The crystal's relaxation began in space group P-31m with 9 atoms in the primitive cell, and didn't keep that symmetry.", "The magnetic order is undecided, since the lowest states are too close to rank with confidence. One of them has opposed spins and no net moment, and the values are for another.", "This is the lowest state found from 14 collinear starts. The list's distances and energies, per V, are from rougher runs with fewer k-points, on the structure relaxed from parallel spins. With the full k-points, and relaxed only where that promised a gain, the best other state lies 1.4 meV per V higher. The list leaves out further states, from +13.7 up.", "The electrons with a U may settle in several states, and this is the lowest that a search found in this cell. The orbitals with a U have less symmetry than the starting structure, and the atoms were free to follow. A run that starts from free atoms' orbitals, with high parallel spins, ends instead in another metallic state. That lies 10 meV per atom above the lowest state that a search of the orbitals finds, with both on a starting guess that a learned potential had relaxed and DFT hadn't.", "It is a half-metal, with its gap in the minority spin.", "The crystal comes out as a metal with its U, which suits insulators: a U favours moments, and an order of charges or orbitals that would open a gap can be missed."]}}